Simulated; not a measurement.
{"formula": "Ni14AlGe", "space_group": "P4/mmm", "property": "orbital make-up of the electronic states", "method": {"name": "r²SCAN, with Löwdin's projections of the states", "program": "our DFT code", "known_error": "In our tests on 61 crystals, our DFT code and VASP agreed within 0.05 eV on a centre and 1 point on a share nine times in ten, but another choice of orbitals often changes a share by 10 to 60% of itself, and typically moves a centre by 0.1 eV, or by 0.3 for an early metal's d and 0.7 for a metal's p."}, "notes": ["Our DFT code projects the states on free atoms' orbitals, made orthogonal by Löwdin's method, and our own script averages over energy, so counts and shares are approximate.", "A shell's centre is the mean energy of the middle 80% of its filled states, over all its element's atoms, and its marks are the means around their 10% and 90% points. Its count includes its share of the bonds, so a formally empty shell has one too.", "Energies are from the Fermi level, and states are counted down to −12 eV, or −17 for Al 3p, Ge 4s and Ge 4p. A shell may have gaps between its marks, so its centre is a mean and needn't be a level. Weight in a distant band can pull a mark far out, and the centre too.", "Densities of states are of both spins, and are converged to about 5%, except beside narrow peaks and in dips. Those at the Fermi level are averaged over about 0.1 eV, so beside a steep edge they take in its tail.", "The rest of the states lies in shells that aren't named, such as most elements' outer s, or in no orbital, as between the atoms. Most metals' empty p shells aren't projected on, so their neighbours' counts and shares take in part of that weight.", "The remaining notes are on the crystal's structure and ground state.", "r²SCAN can give a metal moments that are too large, or that the real one lacks, and can choose the wrong order."], "structure": {"cell": {"a": 4.969, "c": 6.995}, "sites": [["Ni", "1a", 0, 0, 0], ["Ni", "1c", 0.5, 0.5, 0], ["Ni", "2e", 0, 0.5, 0.5], ["Ni", "2f", 0, 0.5, 0], ["Ni", "8r", 0.25, 0.25, 0.2452], ["Al", "1b", 0, 0, 0.5], ["Ge", "1d", 0.5, 0.5, 0.5]], "relaxed_in": "r²SCAN", "starting_structure": "a calculated one from the Alexandria database"}, "values": {"filled_shells": {"Ni 3d": {"electrons_per_atom": 8.8, "centre_eV": -2.29, "lower_mark_eV": -4.3, "upper_mark_eV": -0.8}, "Al 3p": {"electrons_per_atom": 2.5, "centre_eV": -4.42, "lower_mark_eV": -7.6, "upper_mark_eV": -1.6}, "Ge 4s": {"electrons_per_atom": 1.5, "centre_eV": -10.03, "lower_mark_eV": -11.6, "upper_mark_eV": -3.9}, "Ge 4p": {"electrons_per_atom": 3.1, "centre_eV": -5.05, "lower_mark_eV": -7.6, "upper_mark_eV": -2.0}}, "states_at_the_fermi_level_per_eV_per_atom": 1.14, "mean_states_per_eV_per_atom_in_ranges_from_the_fermi_level": {"−1.5 to 0 eV": 1.66, "−0.3 to 0 eV": 0.94, "0 to 0.3 eV": 1.18, "0 to 1.5 eV": 0.57}, "shares_at_the_fermi_level_percent": {"Ni 3d": 92, "Ge 4p": 1, "Al 3p": 1, "the rest": 6}, "states_at_the_fermi_level_per_eV_per_atom_of_its_element": {"Ni 3d": 1.19, "Al 3p": 0.18, "Ge 4s": 0.046, "Ge 4p": 0.24}}, "ground_state": {"method": "r²SCAN", "program": "our DFT code", "energy_above_hull_meV_per_atom": 31, "magnetic_order": "ferromagnetic"}, "notes_on_the_results": {"notes": ["Within 1.5 eV of the Fermi level the density of states, per eV and atom and averaged over about 0.1 eV, is highest (2.76) at −1.10 eV. Within 1.5 eV of the Fermi level it is lowest (0.28) at +1.10 eV."]}, "run_times": {"this_property": ["Our DFT code, r²SCAN single point with density of states (16 atoms, 245 k-points, 1,690-point k-mesh for the density of states, spin-polarised): 44 s on 16 vCPUs (AMD EPYC)."]}}